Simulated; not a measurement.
{"formula": "BiPO4", "space_group": "P2_1/c", "property": "orbital make-up of the electronic states", "method": {"name": "r²SCAN, with Löwdin's projections of the states", "program": "our DFT code", "known_error": "In our tests on 61 crystals, our DFT code and VASP agreed within 0.05 eV on a centre and 1 point on a share nine times in ten, but another choice of orbitals often changes a share by 10 to 60% of itself, and typically moves a centre by 0.1 eV, or by 0.3 for an early metal's d and 0.7 for a metal's p."}, "notes": ["Our DFT code projects the states on free atoms' orbitals, made orthogonal by Löwdin's method, and our own script averages over energy, so counts and shares are approximate.", "A shell's centre is the mean energy of the middle 80% of its filled states, over all its element's atoms, and its marks are the means around their 10% and 90% points. Its count includes its share of the bonds, so a formally empty shell has one too.", "What a shell has below the lowest energy that is counted, as in the 2s bands of N, O and F, is left out, so its count can be short.", "Energies are from the valence-band top, and states are counted down to −12 eV, or −17 for Bi 6s. A shell may have gaps between its marks, so its centre is a mean and needn't be a level. Weight in a distant band can pull a mark far out, and the centre too.", "The shares of the highest filled and the lowest empty state are means over any states that are degenerate with them. Those within 0.3 eV can differ, since a flatter band nearby can outweigh that state.", "The rest of the states lies in shells that aren't named, such as most elements' outer s, or in no orbital, as between the atoms.", "These states are calculated without spin–orbit coupling, which would split Bi 6p.", "The remaining notes are on the crystal's structure and ground state.", "With spin–orbit coupling a gap in r²SCAN is usually too narrow, so it needn't be nearer the real one than the gap without."], "values": {"filled_shells": {"Bi 6s": {"electrons_per_atom": 1.9, "centre_eV": -7.85, "lower_mark_eV": -10.1, "upper_mark_eV": -1.0}, "Bi 6p": {"electrons_per_atom": 1.2, "centre_eV": -4.34, "lower_mark_eV": -7.0, "upper_mark_eV": -1.7}, "P 3p": {"electrons_per_atom": 1.0, "centre_eV": -5.01, "lower_mark_eV": -6.2, "upper_mark_eV": -2.7}, "O 2p": {"electrons_per_atom": 5.0, "centre_eV": -2.82, "lower_mark_eV": -6.5, "upper_mark_eV": -0.6}}, "shares_within_0.3_eV_of_the_valence_band_top_percent": {"O 2p": 89, "Bi 6s": 7, "Bi 6p": 1, "the rest": 2}, "shares_within_0.3_eV_of_the_conduction_band_bottom_percent": {"Bi 6p": 72, "O 2p": 8, "P 3p": 2, "the rest": 18}, "shares_of_the_highest_filled_state_percent": {"O 2p": 89, "Bi 6s": 8, "Bi 6p": 2, "the rest": 1}, "shares_of_the_lowest_empty_state_percent": {"Bi 6p": 73, "O 2p": 5, "P 3p": 2, "the rest": 19}}, "structure": {"cell": {"a": 6.486, "b": 6.966, "c": 8.172, "beta": 126.43}, "sites": [["Bi", "4e", 0.1979, 0.1429, 0.2858], ["P", "4e", 0.315, 0.6623, 0.2018], ["O", "4e", 0.1418, 0.6577, 0.6233], ["O", "4e", 0.1814, 0.5067, 0.2393], ["O", "4e", 0.3542, 0.6014, 0.0376], ["O", "4e", 0.4072, 0.2042, 0.1155]], "relaxed_in": "r²SCAN", "starting_structure": "a calculated one from the Materials Project"}, "ground_state": {"method": "r²SCAN", "program": "our DFT code", "energy_above_hull_meV_per_atom": 0, "magnetic_order": "none"}, "notes_on_the_results": {"notes": ["The remaining notes are on the crystal's structure and ground state.", "Without spin–orbit coupling, a wide gap in r²SCAN of an oxide of Bi is typically within about 10% of the measured edge of absorption."]}, "run_times": {"this_property": ["Our DFT code, r²SCAN single point with density of states (24 atoms, 4×4×4 k-mesh, 648-point k-mesh for the density of states): 39 s on 16 vCPUs (AMD EPYC)."]}}